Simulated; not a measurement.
{"material": "Ag(001) on LaAlO₃(11−20) (rhombohedral perovskite structure)", "family": "metal films on oxides and halides", "design": {"metal": "Ag(001)", "substrate": "LaAlO3(11-20)"}, "interface": "Ag(001) on LaAlO₃(11−20) (rhombohedral perovskite structure)", "metal_structure": "fcc", "model": "A clean film on a clean face, at 0 K. It is strained to a common cell with at least six of its atoms to a layer, and never to a smaller one or a multiple of that, even where the two lattices match, so it usually meets the face at many different sites. The work of adhesion is the work to part them, or twice the metal's surface energy if that is less. The contact angle follows from it by the Young–Dupré equation.", "method": "r²SCAN+rVV10 with PAW at 450 eV, in the DFT code. The learned potential PET-MAD searched for the face's reconstruction and the film's placing, and DFT relaxed the lowest that it found, with the ceramic's lower half held and the film's outer layers rigid. There is no dipole correction. Each material's crystal and surface energy, and an insulator's band edges, were calculated once beforehand, and aren't among this design's timed runs.", "check_against_measurements": {"summary": "The work of adhesion was compared with published wetting, mostly read at second hand (Harding 1970, Ogino 1973, Li 1992, Gladkikh 2015, and others). Nearly all is of liquid drops, whose works were divided by 0.78, the median ratio of the liquids' measured tensions to the calculated surface energies. On 46 pairs, changes were 0.73 J/m² off, against 0.84 for predicting none, but changes of substrate alone were no better than predicting none, and Fe, Co and Ni on silica came out about 1 J/m² too low. So the least change is supported only for a change of metal. A single contact angle, fitted to all pairs, does better, at 0.60. Pairs that reacted in the laboratory were left out, though some are allowed here, such as Ti on MgO. The angle was not scored, and the height and the barrier are unchecked. Three pairs that were found later, on Y₂O₃ and BaTiO₃, were missed by 0.4 to 0.6 J/m², and leave those figures nearly as they are. Only 16 of the listed crystals were compared, so the rest are unchecked, as are films of Sb, Bi and compounds.", "properties": {"work of adhesion": {"bar": "missed, with an error in a change of 0.73 J/m² where at most 0.45 was allowed, and 73% of signs right where 80% were needed", "least_change_taken_as_resolved": "0.8 J/m²"}}, "failed": {"a work of adhesion's change between two substrates": "an error in a change of 0.68 J/m², against a bar of 0.45 and 0.60 for predicting no change"}}, "known_limit": "The work to part is the strained film's, while the metal's surface energy is the unstrained one. The contact angle, the cap on the work of adhesion and any interface energy therefore mix the two, and may be biased where the strain changes the film's area by over 5%, as it does in this cell. The size of that bias wasn't calculated.", "work_of_adhesion_J_per_m2": 0.86, "work_to_part_J_per_m2": 0.86, "work_to_part_before_sides_relax_J_per_m2": 0.91, "work_to_part_by_PET_MAD_J_per_m2": 0.56, "given_back_as_sides_relax_J_per_m2": {"film": 0.02, "ceramic": 0.03}, "contact_angle_degrees": 110, "metal_surface_energy_J_per_m2": 1.29, "ceramic_surface_energy_mean_of_both_faces_J_per_m2": 1.86, "first_layer_above_highest_ceramic_atom_angstrom": 2.02, "first_layer_to_nearest_ceramic_atom": {"Ag–O": {"least_angstrom": 2.26, "mean_angstrom": 2.75, "film_atoms": 9, "film_atoms_near_the_least": 5, "near_means_within_angstrom": 0.35}, "Ag–La": {"least_angstrom": 3.41, "mean_angstrom": 3.55, "film_atoms": 9, "film_atoms_near_the_least": 8, "near_means_within_angstrom": 0.35}, "Ag–Al": {"least_angstrom": 3.42, "mean_angstrom": 3.68, "film_atoms": 9, "film_atoms_near_the_least": 7, "near_means_within_angstrom": 0.35}}, "in_the_top_angstrom_of_a_cell_of_the_bare_face": "3 O and 2 La", "area_angstrom2": 80.8, "film_principal_strains": [0.0699, 0.0108], "angle_as_laid_between_film_shortest_in_plane_bond_and_face_shortest_repeat_degrees": 35.2, "k_mesh": [3, 3, 1], "electron_barrier_with_HSE06_edges_eV": 1.45, "ceramic_HSE06_gap_on_its_mesh_eV": 5.29, "barrier_range_over_the_middle_atoms_eV": 0.29, "barrier_definition": "The bulk's HSE06 conduction edge, lined up on the electrostatic potential at the slab's middle atoms, less the slab's r²SCAN+rVV10 Fermi level. The range is the span of those atoms' line-ups. That span is between single sites of a thin, relaxed slab, and isn't the mean's error. In 173 test designs the innermost atoms alone moved the mean by at most about 0.25 eV.", "bulk_HSE06_and_r2SCAN_edges_seconds_on_16_CPUs": 36, "crystals": ["LaAlO₃ is indexed in R-3c, with a = 5.353 Å, c = 13.077 Å, as DFT relaxed it. It started from the Crystallography Open Database's entry 1521190, which PET-MAD relaxed first."], "structure_relaxed_by_PET_MAD": {"cell_angstrom": [[-7.55, -5.344, 0.0], [7.577, -5.344, 0.0], [0.0, 0.0, 29.143]], "elements": ["O", "O", "O", "O", "O", "O", "La", "La", "La", "La", "Al", "Al", "Al", "Al", "O", "O", "O", "O", "O", "O", "O", "O", "O", "O", "O", "O", "La", "La", "La", "La", "Al", "Al", "Al", "Al", "O", "O", "O", "O", "O", "O", "O", "O", "O", "O", "O", "O", "La", "La", "La", "La", "Al", "Al", "Al", "Al", "O", "O", "O", "O", "O", "O", "O", "O", "O", "O", "O", "O", "La", "La", "La", "La", "Al", "Al", "Al", "Al", "O", "O", "O", "O", "O", "O", "Ag", "Ag", "Ag", "Ag", "Ag", "Ag", "Ag", "Ag", "Ag", "Ag", "Ag", "Ag", "Ag", "Ag", "Ag", "Ag", "Ag", "Ag", "Ag", "Ag", "Ag", "Ag", "Ag", "Ag", "Ag", "Ag", "Ag", "Ag", "Ag", "Ag", "Ag", "Ag", "Ag", "Ag", "Ag", "Ag"], "positions_angstrom": [[-3.793, -3.673, 5.5], [3.771, -3.673, 5.5], [0.038, -7.019, 5.5], [0.024, -1.675, 5.5], [5.686, -5.346, 6.412], [-1.878, -5.346, 6.412], [-1.884, -2.674, 6.418], [-1.871, -8.017, 6.418], [1.911, -8.018, 6.457], [1.898, -2.674, 6.457], [-0.005, -5.563, 6.594], [-0.018, -0.22, 6.594], [-3.751, -5.128, 6.594], [3.813, -5.128, 6.594], [-5.66, -5.345, 6.539], [1.904, -5.345, 6.539], [3.851, -6.776, 7.615], [-3.713, -6.776, 7.615], [-0.043, -3.914, 7.616], [-0.029, -9.258, 7.616], [-0.064, -1.2, 8.091], [-0.05, -6.543, 8.091], [-3.705, -4.147, 8.091], [3.859, -4.147, 8.091], [1.911, -8.016, 9.063], [1.898, -2.672, 9.063], [-5.66, -5.345, 9.209], [1.904, -5.345, 9.209], [-1.877, -5.345, 9.22], [5.687, -5.345, 9.22], [3.789, -8.01, 9.187], [3.776, -2.667, 9.187], [0.019, -2.679, 9.187], [0.033, -8.022, 9.187], [-1.884, -2.672, 9.292], [-1.871, -8.016, 9.292], [0.13, -9.426, 10.464], [0.116, -4.082, 10.464], [3.693, -6.605, 10.464], [-3.871, -6.605, 10.464], [0.123, -6.754, 10.614], [0.109, -1.411, 10.614], [-3.878, -3.933, 10.614], [3.686, -3.933, 10.614], [5.688, -5.347, 11.805], [-1.878, -5.344, 11.805], [-1.882, -2.672, 11.828], [-1.874, -8.013, 11.829], [1.91, -8.013, 11.844], [1.895, -2.671, 11.846], [0.028, -5.342, 11.887], [-7.534, -5.34, 11.885], [-3.783, -5.347, 11.885], [3.783, -5.348, 11.887], [-5.658, -5.345, 12.023], [1.905, -5.348, 12.023], [3.871, -6.824, 13.008], [-3.702, -6.813, 13.013], [-0.056, -3.875, 13.015], [-0.044, -9.215, 13.007], [-3.724, -4.134, 13.485], [3.841, -4.131, 13.475], [-0.037, -1.22, 13.48], [-0.03, -6.561, 13.473], [1.91, -8.015, 14.524], [1.902, -2.678, 14.52], [-5.656, -5.346, 14.622], [1.904, -5.347, 14.615], [-1.878, -5.342, 14.641], [5.694, -5.344, 14.624], [3.822, -7.858, 14.484], [-3.746, -7.852, 14.479], [-0.001, -2.841, 14.489], [0.003, -8.174, 14.476], [-1.877, -2.677, 14.665], [-1.873, -8.018, 14.646], [0.046, -9.619, 15.592], [0.022, -4.292, 15.619], [3.776, -6.406, 15.587], [-3.764, -6.417, 15.627], [-2.39, -7.387, 17.628], [-4.024, -4.903, 17.666], [1.844, -7.918, 17.644], [0.128, -5.598, 17.672], [-1.545, -3.118, 17.63], [4.35, -6.064, 17.75], [2.655, -3.717, 17.778], [-6.63, -6.753, 17.767], [-0.7, -9.722, 17.747], [-2.769, -9.38, 19.638], [-4.458, -6.988, 19.639], [-6.135, -4.624, 19.623], [-0.279, -7.601, 19.588], [-1.955, -5.245, 19.593], [-3.636, -2.876, 19.593], [2.217, -5.854, 19.627], [0.518, -3.487, 19.641], [-1.162, -1.092, 19.64], [-2.375, -7.316, 21.605], [-4.062, -4.941, 21.605], [1.828, -7.91, 21.605], [0.142, -5.535, 21.605], [-1.545, -3.16, 21.605], [4.345, -6.129, 21.605], [2.658, -3.754, 21.605], [-6.579, -6.722, 21.605], [-0.688, -9.691, 21.605], [-2.79, -9.394, 23.643], [-4.477, -7.019, 23.643], [-6.164, -4.644, 23.643], [-0.273, -7.613, 23.643], [-1.96, -5.238, 23.643], [-3.647, -2.863, 23.643], [2.243, -5.832, 23.643], [0.557, -3.457, 23.643], [-1.13, -1.082, 23.643]]}, "structure_relaxed_by_DFT": {"cell_angstrom": [[-7.55, -5.344, 0.0], [7.577, -5.344, 0.0], [0.0, 0.0, 29.143]], "elements": ["O", "O", "O", "O", "O", "O", "La", "La", "La", "La", "Al", "Al", "Al", "Al", "O", "O", "O", "O", "O", "O", "O", "O", "O", "O", "O", "O", "La", "La", "La", "La", "Al", "Al", "Al", "Al", "O", "O", "O", "O", "O", "O", "O", "O", "O", "O", "O", "O", "La", "La", "La", "La", "Al", "Al", "Al", "Al", "O", "O", "O", "O", "O", "O", "O", "O", "O", "O", "O", "O", "La", "La", "La", "La", "Al", "Al", "Al", "Al", "O", "O", "O", "O", "O", "O", "Ag", "Ag", "Ag", "Ag", "Ag", "Ag", "Ag", "Ag", "Ag", "Ag", "Ag", "Ag", "Ag", "Ag", "Ag", "Ag", "Ag", "Ag", "Ag", "Ag", "Ag", "Ag", "Ag", "Ag", "Ag", "Ag", "Ag", "Ag", "Ag", "Ag", "Ag", "Ag", "Ag", "Ag", "Ag", "Ag"], "positions_angstrom": [[-3.793, -3.673, 5.5], [3.771, -3.673, 5.5], [0.038, -7.019, 5.5], [0.024, -1.675, 5.5], [5.686, -5.346, 6.412], [-1.878, -5.346, 6.412], [-1.884, -2.674, 6.418], [-1.871, -8.017, 6.418], [1.911, -8.018, 6.457], [1.898, -2.674, 6.457], [-0.005, -5.563, 6.594], [-0.018, -0.22, 6.594], [-3.751, -5.128, 6.594], [3.813, -5.128, 6.594], [-5.66, -5.345, 6.539], [1.904, -5.345, 6.539], [3.851, -6.776, 7.615], [-3.713, -6.776, 7.615], [-0.043, -3.914, 7.616], [-0.029, -9.258, 7.616], [-0.064, -1.2, 8.091], [-0.05, -6.543, 8.091], [-3.705, -4.147, 8.091], [3.859, -4.147, 8.091], [1.911, -8.016, 9.063], [1.898, -2.672, 9.063], [-5.66, -5.345, 9.209], [1.904, -5.345, 9.209], [-1.877, -5.345, 9.22], [5.687, -5.345, 9.22], [3.789, -8.01, 9.187], [3.776, -2.667, 9.187], [0.019, -2.679, 9.187], [0.033, -8.022, 9.187], [-1.884, -2.672, 9.292], [-1.871, -8.016, 9.292], [0.13, -9.426, 10.464], [0.116, -4.082, 10.464], [3.693, -6.605, 10.464], [-3.871, -6.605, 10.464], [0.123, -6.754, 10.614], [0.109, -1.411, 10.614], [-3.878, -3.933, 10.614], [3.686, -3.933, 10.614], [5.687, -5.345, 11.79], [-1.878, -5.343, 11.789], [-1.878, -2.676, 11.854], [-1.876, -8.014, 11.855], [1.911, -8.017, 11.861], [1.898, -2.673, 11.868], [0.029, -5.343, 11.896], [-7.533, -5.341, 11.891], [-3.785, -5.345, 11.896], [3.78, -5.348, 11.891], [-5.66, -5.342, 12.014], [1.905, -5.346, 12.014], [3.869, -6.835, 12.989], [-3.707, -6.822, 13.005], [-0.049, -3.864, 13.005], [-0.044, -9.201, 12.987], [-3.725, -4.134, 13.47], [3.84, -4.13, 13.464], [-0.043, -1.218, 13.467], [-0.031, -6.556, 13.466], [1.909, -8.016, 14.498], [1.9, -2.674, 14.502], [-5.66, -5.347, 14.646], [1.906, -5.346, 14.637], [-1.879, -5.345, 14.663], [5.688, -5.349, 14.631], [3.819, -7.862, 14.47], [-3.749, -7.849, 14.484], [-0.002, -2.842, 14.49], [0.0, -8.174, 14.465], [-1.88, -2.68, 14.624], [-1.874, -8.012, 14.609], [0.039, -9.618, 15.554], [0.02, -4.289, 15.6], [3.779, -6.411, 15.549], [-3.764, -6.413, 15.613], [-2.371, -7.364, 17.575], [-4.021, -4.869, 17.61], [1.826, -7.922, 17.568], [0.116, -5.614, 17.602], [-1.561, -3.107, 17.565], [4.353, -6.044, 17.702], [2.688, -3.703, 17.689], [-6.634, -6.772, 17.699], [-0.71, -9.742, 17.697], [-2.777, -9.368, 19.557], [-4.465, -6.986, 19.559], [-6.129, -4.635, 19.539], [-0.276, -7.599, 19.509], [-1.957, -5.236, 19.506], [-3.65, -2.87, 19.515], [2.201, -5.844, 19.534], [0.527, -3.488, 19.556], [-1.158, -1.102, 19.56], [-2.38, -7.316, 21.478], [-4.067, -4.941, 21.478], [1.824, -7.909, 21.478], [0.137, -5.534, 21.478], [-1.55, -3.159, 21.478], [4.34, -6.128, 21.478], [2.654, -3.753, 21.478], [-6.584, -6.722, 21.478], [-0.693, -9.69, 21.478], [-2.795, -9.394, 23.516], [-4.482, -7.019, 23.516], [-6.169, -4.644, 23.516], [-0.278, -7.612, 23.516], [-1.965, -5.238, 23.516], [-3.652, -2.863, 23.516], [2.238, -5.831, 23.516], [0.552, -3.456, 23.516], [-1.135, -1.081, 23.516]]}, "run_times": ["search of a film's placings with PET-MAD (116 atoms): 65 s on 16 vCPUs (AMD EPYC).", "r²SCAN+rVV10 relaxation of a slab, 5 runs (36 to 116 atoms): 38 to 194 s each on 16 vCPUs (AMD EPYC).", "r²SCAN+rVV10 levels of a slab (116 atoms): 75 s on 16 vCPUs (AMD EPYC)."]}